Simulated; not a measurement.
{"subject": "A step of wet etching: the Si–C bond of Si(OH)₃–CH(SiH₃)₂, attacked in water by HF, with 3 further water molecules", "context": "The cluster is a free molecule that stands for one site of SiC or SiCO, with no lattice to hold it. The etchant is met in dilute HF. Clusters and etchants are crossed systematically, so this needn't be a workable etch, and one step's rate isn't a film's etch rate.", "cluster_smiles": "O[Si:1](O)(O)[CH:2]([SiH3])[SiH3]", "etchant_smiles": "[FH:3]", "numbered_atoms": "1 is the centre, 2 leaves it, and 3 or an atom like it attacks. Protons on N, O, S and halogens are free to move, so the names are of the starting forms.", "total_charge": 0, "method": {"search": "A learned potential (OrbMol-v2), with a correction for the solvent that we fitted to DFT, searched at random for the complexes, intermediates and saddles, with protons passing directly or by way of the other molecules. It kept only paths on which the named etchant breaks the named bond, though a water may bind the centre too, and which leave the cluster's other bonds whole. So an attack by another of the molecules, on another bond or on a capping group may be faster. Most of that search ran on a quicker network that we taught to copy the potential, which then refined the lowest. All structures are closed shells, so no path by way of radicals, or of the solid's own electrons and holes, was searched.", "structures_and_vibrations": "B3LYP-D4 in PySCF, in a C-PCM continuum of water with SMD's radii (but at least 2 Å for metals), then converged the lowest candidates, followed each saddle downhill to both its ends by relaxations in short steps, and gave the vibrations, by differences of its forces. Its basis is def2-SVP on H to F, and def2-TZVP on heavier atoms without the main groups' f functions, with diffuse functions on N, chalcogens and halogens. Every structure, vibration and energy here is from DFT or beyond. ", "energies": "Final energies are single points by PySCF, in the def2-TZVPD basis with density fitting, in SMD's continuum of water at 25 °C, with SMD18's radii for Br and I and at least 2 Å for each metal. Elements past Kr have def2's scalar-relativistic core potentials, and there is no other relativity, no spin–orbit coupling and no counterpoise correction. The second continuum is C-PCM, with 1.2 times the van der Waals radii (1.32 Å for H, and at least 2.4 Å for metals) and no surface tensions. The values in a vacuum are on the same structures. There most ions with two or more negative charges don't bind their last electrons, which only the basis holds in. CCSD(T) is a composite estimate of its basis limit in a vacuum, with ωB97M-V's solvation energy added: Hartree–Fock in quadruple zeta, MP2's correlation extrapolated from triple and quadruple zeta (both by PySCF), and Psi4's DLPNO-CCSD(T) less its local MP2 in triple zeta, with its normal cut-offs, but for a tight one on pairs and looser ones on triples. The bases are jun-cc-pV(n+d)Z for H, B to F and Al to Cl, cc-pwCVnZ for the d block, and aug-cc-pwCVnZ less its highest diffuse shell for the heavier p block, with core potentials from Cu on. The d block's outer cores and the heavier p block's d shells are correlated, and other cores are frozen. On 14 small reactions of ours, the local approximation was 0.014 eV (0.6% of their mean size) from canonical CCSD(T) on average, and at most 0.04 eV (3%), and bound every complex a little too weakly.", "charges_and_bond_orders": "Charges, Wiberg's bond orders (both in intrinsic atomic orbitals) and frontier levels are ωB97M-V's in SMD. Atoms are numbered by their lines in that point's own structure, and angles are in degrees.", "free_energies": "A free energy adds to each method's energy the zero-point and thermal terms of a rigid rotor and harmonic oscillator, with Grimme's free-rotor entropy for soft modes, at 1 mol/L. Each state is the lowest arrangement that was found for it, with no symmetry number or entropy of conformers, so values are for one bond. Changes of conformer and of hydrogen bonds, the moves of protons away from an intermediate's centre or within the reactants' and products' complexes, and a metal's uptake of water are all taken to be fast.", "barriers_and_rates": "The barrier is the largest rise in free energy along the path, from the separate reactants, their complex, or any intermediate that is reached before that rise's top. B3LYP-D4, with estimated thermal terms, judges which minima off the path are so reached. But where such a minimum seemed deep enough to raise the barrier, and its way in lay within about 30 kJ/mol of that top, ωB97M-V at 25 °C settles it for all methods. Every method's barrier is along the path that is lowest by ωB97M-V, which needn't be its own lowest. Rates are Eyring's, with no tunnelling or recrossing. The continuum is that of pure water at 25 °C at every temperature, which is a rough stand-in for a hot or concentrated bath, and its own entropy is counted in the energy. Bringing molecules together costs a gas's entropy here, so a barrier from the separate reactants probably grows too fast with temperature, by roughly 15 kJ/mol in 100 K, and these rates give no reliable activation energy."}, "known_errors": "These calculations missed their check against measurements, in every method. On 31 measured rates of molecules in water, ωB97M-V's barriers are 13 kJ/mol (17%) off on average, which is over a hundredfold in rate. It orders 49 of 53 clearly different pairs of molecules' rates rightly, but its differences are about as far off as the measured ones are large. Against 19 etch rates of Si, Ge and their compounds, each taken as one site's barrier, it's 27 kJ/mol (30%) off, and orders only 16 of 21 clear pairs rightly, so it doesn't predict selectivities. Its 22 activation energies are 30 kJ/mol (51%) too low on average. No molecule tested an oxidation, fluoride's attack on Si, or any bond of Si or Ge but Si–O, and nothing tested HfO₂, ZrO₂, a low-k film or any III–V compound but AlN. In our own tests, three new searches in place of the one, with an earlier and less thorough way of following them up, moved 102 barriers by 4 kJ/mol (6%) on average, 13 of them by over 10, and by at most 26. Converging and vibrating the structures again in a triple-zeta basis on every atom moved 21 smaller cases' barriers by 1.2 kJ/mol (1.4%) on average, and by at most 4. The forces leave out the grid's response. Adding it, on a finer grid, moved 34 structures' free energies by 0.3 kJ/mol on average (0.4% of a typical barrier), and by at most 3.", "separate_reactants": {"about": "The zero of every level is the cluster alone at 1 mol/L, and the etchant together with its waters at 1 mol/L, each in the continuum.", "cluster": {"centre": "Si2", "centre's_charge": 1.85, "centre's_neighbours": [{"atoms": "Si2–C5", "group": "CH(Si)(Si), which leaves", "length_ang": 1.846, "bond_order": 0.76, "charge": -1.31}, {"atoms": "Si2–O1", "group": "OH", "length_ang": 1.649, "bond_order": 0.75, "charge": -0.91, "hydrogen_bonds_accepted": 0, "angle_from_the_leaving_atom": 114}, {"atoms": "Si2–O3", "group": "OH", "length_ang": 1.648, "bond_order": 0.74, "charge": -0.91, "hydrogen_bonds_accepted": 0, "angle_from_the_leaving_atom": 106}, {"atoms": "Si2–O4", "group": "OH", "length_ang": 1.643, "bond_order": 0.76, "charge": -0.91, "hydrogen_bonds_accepted": 0, "angle_from_the_leaving_atom": 108}], "highest_filled_eV": -10.795, "lowest_empty_eV": 0.72}, "etchant_with_its_waters": {"molecules": "HF + 3 H₂O", "highest_filled_eV": -11.694}}, "mechanism": "associative: the centre takes a new group, and the bond breaks afterwards", "lowest_path_found": [{"point": "the reactants' complex", "molecules": "Si₃CH₁₀O₃ + HF + 3 H₂O", "free_energy_at_25_C_kJ_per_mol": {"ωB97M-V": 18.4, "PBE0-D3(BJ)": 12.3, "r²SCAN-D4": 11.3, "LC-ωPBE-D3(BJ)": 18.0, "ωB97M-V in C-PCM": 18.1}, "energy_without_thermal_terms_by_ωB97M-V_kJ_per_mol": -36.6, "centre": "Si2", "centre's_charge": 1.83, "centre's_neighbours": [{"atoms": "Si2–C5", "group": "CH(Si)(Si), which leaves", "length_ang": 1.852, "bond_order": 0.76, "charge": -1.31}, {"atoms": "Si2–O1", "group": "OH", "length_ang": 1.632, "bond_order": 0.78, "charge": -0.92, "hydrogen_bonds_accepted": 0, "angle_from_the_leaving_atom": 110}, {"atoms": "Si2–O3", "group": "OH", "length_ang": 1.637, "bond_order": 0.77, "charge": -0.93, "hydrogen_bonds_accepted": 0, "angle_from_the_leaving_atom": 108}, {"atoms": "Si2–O4", "group": "OH", "length_ang": 1.665, "bond_order": 0.7, "charge": -0.88, "hydrogen_bonds_accepted": 1, "angle_from_the_leaving_atom": 111}]}, {"point": "saddle 1", "what": "Between the two ends of its descents, Si2–F8 forms.", "unstable_mode_per_cm": "156i", "that_mode_mostly_changes": ["Si2–F8"], "free_energy_at_25_C_kJ_per_mol": {"ωB97M-V": 57.5, "PBE0-D3(BJ)": 60.4, "r²SCAN-D4": 53.4, "LC-ωPBE-D3(BJ)": 60.7, "ωB97M-V in C-PCM": 68.4}, "energy_without_thermal_terms_by_ωB97M-V_kJ_per_mol": -5.6, "centre": "Si2", "centre's_charge": 1.82, "centre's_neighbours": [{"atoms": "Si2–C5", "group": "CH(Si)(Si), which leaves", "length_ang": 1.869, "bond_order": 0.73, "charge": -1.3}, {"atoms": "Si2–O1", "group": "OH", "length_ang": 1.678, "bond_order": 0.68, "charge": -0.87, "hydrogen_bonds_accepted": 1, "angle_from_the_leaving_atom": 117}, {"atoms": "Si2–O3", "group": "OH", "length_ang": 1.696, "bond_order": 0.66, "charge": -0.94, "hydrogen_bonds_accepted": 0, "angle_from_the_leaving_atom": 103}, {"atoms": "Si2–O4", "group": "OH", "length_ang": 1.661, "bond_order": 0.74, "charge": -0.91, "hydrogen_bonds_accepted": 0, "angle_from_the_leaving_atom": 118}, {"atoms": "Si2–F8", "group": "F", "length_ang": 2.179, "bond_order": 0.2, "charge": -0.63, "hydrogen_bonds_accepted": 1, "angle_from_the_leaving_atom": 83}]}, {"point": "intermediate 1", "what": "an adduct", "molecules": "Si₃CH₁₀O₃F⁻ + H₃O⁺ + 2 H₂O", "free_energy_at_25_C_kJ_per_mol": {"ωB97M-V": 53.4, "PBE0-D3(BJ)": 52.6, "r²SCAN-D4": 45.9, "LC-ωPBE-D3(BJ)": 54.4, "ωB97M-V in C-PCM": 62.4}, "energy_without_thermal_terms_by_ωB97M-V_kJ_per_mol": -15.4, "centre": "Si2", "centre's_charge": 1.82, "centre's_neighbours": [{"atoms": "Si2–C5", "group": "CH(Si)(Si), which leaves", "length_ang": 1.892, "bond_order": 0.69, "charge": -1.3}, {"atoms": "Si2–O1", "group": "OH", "length_ang": 1.766, "bond_order": 0.55, "charge": -0.9, "hydrogen_bonds_accepted": 1, "angle_from_the_leaving_atom": 96}, {"atoms": "Si2–O3", "group": "OH", "length_ang": 1.713, "bond_order": 0.64, "charge": -0.84, "hydrogen_bonds_accepted": 1, "angle_from_the_leaving_atom": 117}, {"atoms": "Si2–O4", "group": "OH", "length_ang": 1.689, "bond_order": 0.71, "charge": -0.91, "hydrogen_bonds_accepted": 0, "angle_from_the_leaving_atom": 119}, {"atoms": "Si2–F8", "group": "F", "length_ang": 1.778, "bond_order": 0.44, "charge": -0.66, "hydrogen_bonds_accepted": 0, "angle_from_the_leaving_atom": 91}]}, {"point": "saddle 2", "what": "Between the two ends of its descents, Si2–C5 breaks, H13 moves from O3 to C5 and H25 moves from O10 to O3.", "unstable_mode_per_cm": "198i", "that_mode_mostly_changes": ["C5–H13", "Si2–C5"], "free_energy_at_25_C_kJ_per_mol": {"ωB97M-V": 134.8, "PBE0-D3(BJ)": 129.2, "r²SCAN-D4": 121.8, "LC-ωPBE-D3(BJ)": 147.7, "ωB97M-V in C-PCM": 145.3}, "energy_without_thermal_terms_by_ωB97M-V_kJ_per_mol": 74.8, "centre": "Si2", "centre's_charge": 1.97, "centre's_neighbours": [{"atoms": "Si2–C5", "group": "CH(Si)(Si), which leaves", "length_ang": 2.854, "bond_order": 0.13, "charge": -1.39}, {"atoms": "Si2–O1", "group": "OH", "length_ang": 1.628, "bond_order": 0.78, "charge": -0.89, "hydrogen_bonds_accepted": 0, "angle_from_the_leaving_atom": 84}, {"atoms": "Si2–O3", "group": "OH", "length_ang": 1.655, "bond_order": 0.7, "charge": -0.88, "hydrogen_bonds_accepted": 1, "angle_from_the_leaving_atom": 74}, {"atoms": "Si2–O4", "group": "OH", "length_ang": 1.645, "bond_order": 0.73, "charge": -0.88, "hydrogen_bonds_accepted": 1, "angle_from_the_leaving_atom": 82}, {"atoms": "Si2–F8", "group": "F", "length_ang": 1.62, "bond_order": 0.6, "charge": -0.6, "hydrogen_bonds_accepted": 0, "angle_from_the_leaving_atom": 174}], "other_changing_bonds": [{"atoms": "C5–H13", "length_ang": 2.063, "bond_order": 0.07}]}, {"point": "the products' complex", "molecules": "SiH₃O₃F + Si₂CH₈ + 3 H₂O", "free_energy_at_25_C_kJ_per_mol": {"ωB97M-V": -78.7, "PBE0-D3(BJ)": -72.3, "r²SCAN-D4": -82.7, "LC-ωPBE-D3(BJ)": -71.1, "ωB97M-V in C-PCM": -76.3}, "energy_without_thermal_terms_by_ωB97M-V_kJ_per_mol": -132.0, "centre": "Si2", "centre's_charge": 2.0, "centre's_neighbours": [{"atoms": "Si2–C5", "group": "CH₂(Si)(Si), which leaves", "length_ang": 3.973, "bond_order": 0, "charge": -1.08}, {"atoms": "Si2–O1", "group": "OH", "length_ang": 1.622, "bond_order": 0.76, "charge": -0.91, "hydrogen_bonds_accepted": 1}, {"atoms": "Si2–O3", "group": "OH", "length_ang": 1.63, "bond_order": 0.76, "charge": -0.91, "hydrogen_bonds_accepted": 0}, {"atoms": "Si2–O4", "group": "OH", "length_ang": 1.608, "bond_order": 0.81, "charge": -0.94, "hydrogen_bonds_accepted": 0}, {"atoms": "Si2–F8", "group": "F", "length_ang": 1.613, "bond_order": 0.61, "charge": -0.59, "hydrogen_bonds_accepted": 0}]}], "barrier": {"at_25_C_kJ_per_mol": {"ωB97M-V": 134.8, "PBE0-D3(BJ)": 129.2, "r²SCAN-D4": 121.8, "LC-ωPBE-D3(BJ)": 147.7, "ωB97M-V in C-PCM": 145.3}, "range_over_the_methods_kJ_per_mol": 25.9, "that_range_as_percent_of_ωB97M-V's_barrier": 19, "by_ωB97M-V_it_runs": "from the separate reactants to saddle 2", "its_parts_by_ωB97M-V_kJ_per_mol": {"energy_in_a_vacuum": 85.3, "the_continuum": -10.5, "zero_point_energy": 7.8, "thermal_enthalpy": -1.4, "minus_T_times_entropy": 53.6}, "the_same_rise_by_the_structures'_B3LYP-D4_kJ_per_mol": 149.7}, "rates": [{"celsius": 25, "barrier_by_ωB97M-V_kJ_per_mol": 134.8, "log10_of_the_rate_per_second_with_1_mol_per_L_of_etchant": {"ωB97M-V": -10.8, "PBE0-D3(BJ)": -9.8, "r²SCAN-D4": -8.5, "LC-ωPBE-D3(BJ)": -13.1, "ωB97M-V in C-PCM": -12.7}, "log10_of_the_dilute_rate_constant_from_the_separate_reactants_by_ωB97M-V_L_per_mol_s": -10.8}, {"celsius": 80, "barrier_by_ωB97M-V_kJ_per_mol": 145.4, "log10_of_the_rate_per_second_with_1_mol_per_L_of_etchant": {"ωB97M-V": -8.6, "PBE0-D3(BJ)": -7.8, "r²SCAN-D4": -6.7, "LC-ωPBE-D3(BJ)": -10.5, "ωB97M-V in C-PCM": -10.2}}], "net_reaction": {"about": "That bond's reaction with the neutral reagent, between separate molecules in the continuum with no explicit water, each at 1 mol/L but for water, which is pure. Against eight measured equilibria, ωB97M-V's net reactions are 28 kJ/mol (109%) too favourable for the four in which HF replaces a borate's OH, and 6 (47%) off on average for the rest. Against the NBS tables (Wagman et al., J. Phys. Chem. Ref. Data 11, Suppl. 2, 1982), ωB97M-V in SMD hydrates a lone HF 14 kJ/mol (43%) too weakly, and a water 4 kJ/mol (16%) too strongly, which by itself makes the side with HF too high.", "smiles": "F + O[Si](O)(O)C([SiH3])[SiH3] >> O[Si](O)(O)F + [SiH3]C[SiH3]", "free_energy_at_25_C_kJ_per_mol": {"ωB97M-V": -125.9, "PBE0-D3(BJ)": -119.3, "r²SCAN-D4": -133.1, "LC-ωPBE-D3(BJ)": -116.8, "CCSD(T)": -127.6, "ωB97M-V in C-PCM": -127.1}, "energy_without_thermal_terms_by_ωB97M-V_kJ_per_mol": -115.1}, "other_saddles_or_held_points": {"about": "These are the structures' own B3LYP-D4 energies, with no thermal terms, above the reactants' complex. None is on the paths above.", "list": [{"between": ["the reactants' complex", "an adduct"], "is_a_saddle": true, "energy_kJ_per_mol": 65.5, "changing_bonds_ang": ["O–H 1.58", "Si–F 1.89", "F–H 1.50", "O–H 1.17", "O–H 1.26"]}, {"between": ["the products' complex", "an adduct"], "is_a_saddle": true, "energy_kJ_per_mol": 145.6, "changing_bonds_ang": ["Si–C 2.83", "C–H 2.10"]}]}, "starts_in_the_search": 7993, "series": ["Si(OH)₃ bound to a bridging C, in which what changes is the group that leaves", "Si(OH)₃–CH(SiH₃)₂ with each etchant"], "structures_ang": {"the separate cluster": ["O 0.636 2.360 -0.881", "Si 0.464 0.722 -0.964", "O -0.865 0.333 -1.856", "O 1.863 0.175 -1.629", "C 0.238 -0.099 0.674", "Si 0.617 -1.944 0.668", "Si -1.447 0.244 1.442", "H -0.134 2.895 -0.636", "H -0.978 0.715 -2.740", "H 2.219 0.607 -2.421", "H 0.982 0.362 1.352", "H 0.137 -2.565 1.931", "H -0.074 -2.614 -0.463", "H 2.075 -2.188 0.551", "H -1.876 1.645 1.194", "H -1.386 0.020 2.908", "H -2.472 -0.667 0.872"], "the reactants' complex": ["O -0.926 -0.726 0.823", "Si 0.401 0.124 0.394", "O 0.099 1.270 -0.734", "O 1.458 -1.010 -0.211", "C 1.105 0.974 1.882", "Si 2.504 2.160 1.461", "Si -0.196 1.806 2.959", "F -0.332 0.519 -3.256", "O -1.336 -1.602 -2.964", "O -3.029 -1.140 -0.878", "O 0.580 -3.063 -1.821", "H 0.933 -2.391 -1.190", "H -3.605 -0.365 -0.983", "H 0.246 -3.784 -1.265", "H 1.556 0.180 2.508", "H 3.380 1.602 0.398", "H 3.333 2.415 2.666", "H 1.962 3.459 0.987", "H -1.114 2.626 2.128", "H -0.995 0.802 3.704", "H 0.454 2.708 3.946", "H -0.646 -2.204 -2.559", "H -2.018 -1.477 -2.258", "H -3.619 -1.862 -0.608", "H -1.676 -0.869 0.197", "H 2.331 -0.710 -0.509", "H -0.059 1.013 -1.674", "H -0.790 -0.456 -3.142"], "saddle 1": ["O 1.207 -0.207 -1.917", "Si 1.213 1.236 -1.062", "O 1.097 2.220 -2.438", "O 2.668 1.802 -0.495", "C -0.337 1.670 -0.111", "Si -0.179 1.740 1.755", "Si -1.804 0.630 -0.639", "F 1.538 -0.142 0.594", "O 0.724 -2.373 0.940", "O -1.451 -2.360 2.402", "O 0.311 -2.751 -1.575", "H 1.210 -0.058 -2.876", "H 1.129 3.174 -2.285", "H 2.955 1.350 0.312", "H -0.607 2.693 -0.434", "H -1.162 2.740 2.265", "H 1.158 2.187 2.218", "H -0.520 0.458 2.419", "H -1.627 -0.796 -0.278", "H -2.023 0.716 -2.106", "H -3.042 1.112 0.033", "H 1.073 -1.369 0.824", "H -0.130 -2.362 1.483", "H 0.489 -2.654 -0.012", "H -1.616 -1.442 2.673", "H -2.234 -2.607 1.883", "H -0.628 -2.789 -1.813", "H 0.590 -1.817 -1.760"], "intermediate 1": ["O -0.356 -2.191 -0.097", "Si 0.644 -1.040 -0.988", "O 1.703 -1.030 0.358", "O 0.765 -2.140 -2.264", "C -0.648 0.339 -1.076", "Si 0.055 2.059 -0.879", "Si -1.687 0.190 -2.622", "F 1.838 -0.020 -1.821", "O -1.508 -1.482 2.156", "O 0.815 -0.643 2.722", "O 0.892 1.914 3.157", "H -0.177 -0.922 2.614", "H 2.472 -0.459 0.212", "H 1.310 -1.812 -2.993", "H -1.361 0.192 -0.246", "H 1.126 2.124 0.152", "H 0.600 2.610 -2.147", "H -1.019 2.994 -0.434", "H -0.854 0.285 -3.849", "H -2.416 -1.106 -2.658", "H -2.705 1.275 -2.694", "H -2.147 -0.772 1.991", "H -0.955 -2.690 -0.670", "H -1.173 -1.764 1.249", "H 0.851 0.358 2.901", "H 1.144 2.368 2.335", "H 1.220 -0.804 1.787", "H 1.571 2.168 3.803"], "saddle 2": ["O 1.517 -2.244 -1.919", "Si 0.532 -0.951 -1.833", "O 1.093 0.403 -1.065", "O -1.085 -1.232 -1.702", "C 0.469 -1.545 0.958", "Si -0.617 -0.515 1.991", "Si 2.114 -1.991 1.590", "F 0.568 -0.446 -3.372", "O -0.745 3.294 1.305", "O -0.487 2.525 -1.125", "O -2.553 1.188 -1.809", "H 1.841 -2.628 -1.088", "H 1.077 0.108 -0.116", "H -1.377 -1.637 -0.871", "H -0.066 -2.466 0.657", "H -1.878 -0.124 1.287", "H 0.056 0.775 2.361", "H -1.087 -1.063 3.309", "H 2.217 -2.849 2.819", "H 2.940 -0.784 1.899", "H 2.885 -2.766 0.558", "H -2.865 1.372 -2.710", "H -0.162 4.036 1.537", "H -1.370 2.071 -1.410", "H 0.193 1.781 -1.115", "H -0.448 2.553 1.865", "H -2.172 0.281 -1.844", "H -0.587 2.855 -0.156"], "the products' complex": ["O 1.245 1.079 0.023", "Si 1.624 0.332 -1.366", "O 0.720 0.801 -2.638", "O 1.617 -1.264 -1.172", "C -1.614 -0.960 0.541", "Si -2.243 0.795 0.383", "Si -1.894 -2.076 -0.934", "F 3.098 0.806 -1.820", "O 1.405 -0.062 2.530", "O 1.774 -2.413 1.197", "O 0.551 3.627 0.060", "H 0.999 2.050 0.024", "H -0.224 0.582 -2.645", "H -0.532 -0.920 0.742", "H -2.086 -1.423 1.425", "H -3.731 0.809 0.342", "H -1.807 1.633 1.529", "H -1.755 1.427 -0.871", "H -1.175 -3.367 -0.779", "H -3.343 -2.371 -1.097", "H -1.425 -1.427 -2.187", "H 2.195 0.270 2.983", "H 1.369 0.433 1.679", "H 1.642 -1.634 1.796", "H 1.674 -1.705 -0.271", "H 1.001 -2.979 1.344", "H 1.192 4.203 -0.386", "H -0.277 3.753 -0.432"]}, "run_times": ["search by a learned potential (OrbMol-v2) plus a model of solvation (28 atoms): 852 s on 32 vCPUs (AMD EPYC).", "convergence of saddles, with the descents to their ends, by B3LYP-D4 in C-PCM water, in PySCF, 4 runs (28 atoms): 845 to 3,237 s each on 8 vCPUs (AMD EPYC).", "relaxation of the lowest candidates by B3LYP-D4 in C-PCM water, in PySCF, 4 runs (17 to 28 atoms): 155 to 1,772 s each on 8 vCPUs (AMD EPYC).", "vibrations by B3LYP-D4 in C-PCM water, in PySCF, 6 runs (17 to 28 atoms): 204 to 1,083 s each on 16 vCPUs (AMD EPYC, Intel Xeon).", "def2-TZVPD single points in PySCF, in four functionals in SMD water, and in ωB97M-V also in C-PCM and a vacuum, 11 runs (2 to 28 atoms): 11 to 1,237 s each on 4 vCPUs (AMD EPYC, Intel Xeon).", "search by a learned potential (OrbMol-v2) plus a model of solvation, 3 runs (11 to 17 atoms): 22 to 238 s each on 16 vCPUs (AMD EPYC).", "relaxation of the lowest candidates by B3LYP-D4 in C-PCM water, in PySCF, 4 runs (2 to 11 atoms): 12 to 117 s each on 4 vCPUs (AMD EPYC).", "vibrations by B3LYP-D4 in C-PCM water, in PySCF, 4 runs (2 to 11 atoms): 7 to 113 s each on 4 vCPUs (AMD EPYC).", "search by a learned potential (OrbMol-v2) plus a model of solvation, 2 runs (2 to 8 atoms): 11 to 142 s each on 4 vCPUs (AMD EPYC)."]}